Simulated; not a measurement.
{"formula": "Ca3SbP", "space_group": "Cmcm", "property": "band gap", "method": {"name": "HSE06, without phonons or spin–orbit coupling, but for the values that name the coupling", "program": "dft", "known_error": "In our tests on 150 semiconductors to which it gave 1 to 4 eV, HSE06 missed the measured gap by 0.3 eV on average, and was up to about 1 eV too narrow in ionic ones."}, "notes": ["HSE06's band edges were sought on its k-mesh, at points where the ground state's bands lie at or near their edges, and where its own levels pointed to a narrower gap. So a place that symmetry doesn't fix is usually taken from those bands, and is only rough.", "The change that spin–orbit coupling makes to the gap is from HSE06 made self-consistent with it.", "Coordinates of k are in the reciprocal axes of the conventional cell."], "caution": "The crystal's structure or ground state is in some doubt; see the notes after the results.", "structure": {"cell": {"a": 4.317, "b": 13.891, "c": 9.914}, "sites": [["Ca", "4c", 0, 0.0904, 0.25], ["Ca", "8f", 0, 0.3656, 0.0567], ["Sb", "4c", 0, 0.7503, 0.25], ["P", "4a", 0, 0, 0]], "relaxed_in": "r²SCAN+rVV10", "starting_structure": "a calculated one from the Alexandria database"}, "values": {"band_gap_eV": 1.08, "gap_type": "indirect, but nearly direct", "valence_top_at": "near k = (0, 0.67, 0)", "conduction_bottom_at": "Γ", "least_direct_gap_eV": 1.09, "least_direct_gap_at": "Γ", "band_gap_with_spin_orbit_eV": 1.04, "least_direct_gap_with_spin_orbit_eV": 1.05}, "ground_state": {"method": "r²SCAN+rVV10", "program": "dft", "energy_above_hull_meV_per_atom": 29, "band_gap_eV": 0.79, "band_gap_with_spin_orbit_eV": 0.76, "magnetic_order": "none"}, "notes_on_the_results": {"notes": ["The remaining notes are on the crystal's structure and ground state.", "The crystal lies 29 meV per atom above another structure of this formula, one from Alexandria in space group Pnma."]}, "run_times": {"this_property": ["HSE06 single point with band energies, 2 runs (10 atoms): 7 s (12 k-points, bands at 1 k-point) and 41 s (81 k-points, bands at 5 k-points) on 16 vCPUs (Intel Xeon).", "HSE06+SOC single point with band energies (10 atoms, 12 k-points, bands at 1 k-point): 50 s on 16 vCPUs (Intel Xeon).", "Together these used 26 vCPU-minutes."]}}